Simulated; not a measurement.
{"formula": "Sc2ZrCo4Ge4", "space_group": "Immm", "property": "orbital make-up of the electronic states", "method": {"name": "r²SCAN, with Löwdin's projections of the states", "program": "our DFT code", "known_error": "In our tests on 61 crystals, our DFT code and VASP agreed within 0.05 eV on a centre and 1 point on a share nine times in ten, but another choice of orbitals often changes a share by 10 to 60% of itself, and typically moves a centre by 0.1 eV, or by 0.3 for an early metal's d and 0.7 for a metal's p."}, "notes": ["Our DFT code projects the states on free atoms' orbitals, made orthogonal by Löwdin's method, and our own script averages over energy, so counts and shares are approximate.", "A shell's centre is the mean energy of the middle 80% of its filled states, over all its element's atoms, and its marks are the means around their 10% and 90% points. Its count includes its share of the bonds, so a formally empty shell has one too.", "Energies are from the Fermi level, and states are counted down to −12 eV, or −17 for Sc 3d, Zr 4d, Ge 4s and Ge 4p. A shell may have gaps between its marks, so its centre is a mean and needn't be a level. Weight in a distant band can pull a mark far out, and the centre too.", "Densities of states are of both spins, and are converged to about 5%, except beside narrow peaks and in dips. Those at the Fermi level are averaged over about 0.1 eV, so beside a steep edge they take in its tail.", "The rest of the states lies in shells that aren't named, such as most elements' outer s, or in no orbital, as between the atoms. Most metals' empty p shells aren't projected on, so their neighbours' counts and shares take in part of that weight.", "The d shell of Sc is wide enough to take in part of the neighbours' states, so its weight in the filled states and at the Fermi level can be too high.", "The remaining notes are on the crystal's structure and ground state.", "r²SCAN puts the magnetic metals Cr, Fe and Co too low in energy beside many of their compounds, so one that has been made can seem unstable, most of all where that element is among its competing phases.", "r²SCAN can give a metal moments that are too large, or that the real one lacks, and can choose the wrong order."], "caution": "The crystal's structure or ground state is in some doubt; see the notes after the results.", "structure": {"cell": {"a": 3.925, "b": 6.541, "c": 12.913}, "sites": [["Sc", "4i", 0, 0, 0.3727], ["Zr", "2b", 0, 0.5, 0.5], ["Co", "8l", 0, 0.1884, 0.1761], ["Ge", "4g", 0, 0.302, 0], ["Ge", "4j", 0.5, 0, 0.2214]], "relaxed_in": "r²SCAN", "starting_structure": "a calculated one from the Open Quantum Materials Database"}, "values": {"filled_shells": {"Sc 3d": {"electrons_per_atom": 2.0, "centre_eV": -2.18, "lower_mark_eV": -6.8, "upper_mark_eV": -0.4}, "Zr 4d": {"electrons_per_atom": 3.1, "centre_eV": -2.37, "lower_mark_eV": -6.6, "upper_mark_eV": -0.4}, "Co 3d": {"electrons_per_atom": 7.9, "centre_eV": -2.16, "lower_mark_eV": -3.9, "upper_mark_eV": -0.7}, "Ge 4s": {"electrons_per_atom": 1.4, "centre_eV": -9.39, "lower_mark_eV": -10.8, "upper_mark_eV": -5.6}, "Ge 4p": {"electrons_per_atom": 3.2, "centre_eV": -3.46, "lower_mark_eV": -5.8, "upper_mark_eV": -1.1}}, "states_at_the_fermi_level_per_eV_per_atom": 0.53, "mean_states_per_eV_per_atom_in_ranges_from_the_fermi_level": {"−1.5 to 0 eV": 0.95, "−0.3 to 0 eV": 0.57, "0 to 0.3 eV": 0.61, "0 to 1.5 eV": 0.53}, "shares_at_the_fermi_level_percent": {"Co 3d": 58, "Zr 4d": 14, "Ge 4p": 11, "Sc 3d": 11, "Ge 4s": 1, "the rest": 5}, "states_at_the_fermi_level_per_eV_per_atom_of_its_element": {"Sc 3d": 0.33, "Zr 4d": 0.84, "Co 3d": 0.85, "Ge 4s": 0.014, "Ge 4p": 0.17}}, "ground_state": {"method": "r²SCAN", "program": "our DFT code", "energy_above_hull_meV_per_atom": 20, "magnetic_order": "antiferromagnetic"}, "notes_on_the_results": {"notes": ["Within 1.5 eV of the Fermi level the density of states, per eV and atom and averaged over about 0.1 eV, is highest (1.39) at −1.40 eV. Within 1.5 eV of the Fermi level it is lowest (0.29) at +1.20 eV.", "The remaining notes are on the crystal's structure and ground state.", "In its magnetic order, a distortion shifts atoms by up to 0.01 Å, which is averaged out in the structure that is given."]}, "run_times": {"this_property": ["Our DFT code, r²SCAN single point with density of states (22 atoms, 6×6×6 k-mesh, 1,210-point k-mesh for the density of states, spin-polarised): 6.0 min on 16 vCPUs (Intel Xeon)."]}}